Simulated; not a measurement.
{"formula": "Li6CeU2N6", "space_group": "P-3", "property": "magnetic ground state among collinear orders", "method": {"name": "r²SCAN", "program": "dft", "known_error": "On compounds of Ce, Yb and the actinides in our tests, it told rightly whether a magnet has a net moment or is an antiferromagnet in 29 of 41, and gave moments to 30 of 43 that have no magnetic order. Its competing phases and elements may have used any of our builds. Put on one zero, their energies agreed within 0.13 meV per atom in nine of ten, but about one magnetic run in fifty ended in another state."}, "notes": ["The moments are spins alone, and a site's is that within a sphere whose radius is about 0.4 of its atom's shortest bond.", "The values with spin–orbit coupling rest on a further run, with no atom moved and the spins started along c. All the others leave it out. A small change in Ce's spin doesn't show that the coupling matters little.", "The polarisation is averaged over about 0.1 eV.", "r²SCAN leaves the 4f electron of trivalent Ce at the Fermi level, which can make an insulator a metal. A partly filled 4f shell has several states in r²SCAN, and a calculation can end in one that is up to 0.1 eV per atom above the lowest.", "A partly filled 5f shell has several states in r²SCAN, and a calculation can end in one that is up to 0.1 eV per atom above the lowest, with another gap and another ranking of the magnetic orders. In our tests, r²SCAN's volumes for metals with moments on uranium ran from 4% too small to 7% too large. In our tests against measurement, r²SCAN bound U₂N₃ too strongly, by 0.12 to 0.15 eV per atom, though it had UN's formation energy right.", "The moments on uranium are the spins alone, without the orbital moment, which opposes the spin and is usually as large or larger. The real moments on uranium, and their order, may be quite different, and in many such metals they vanish.", "r²SCAN can give a metal moments that are too large, or that the real one lacks, and can choose the wrong order.", "The moment on Ce is the spin alone, without the orbital moment, which opposes the spin and is usually larger."], "caution": "Some of these results are doubtful; see the notes after them.", "structure": {"cell": {"a": 6.191, "c": 5.432}, "sites": [["Li", "6g", 0.0595, 0.3734, 0.4052], ["Ce", "1a", 0, 0, 0], ["U", "2d", "1/3", "2/3", 0.9778], ["N", "6g", 0.0104, 0.6489, 0.2245]], "relaxed_in": "r²SCAN", "starting_structure": "a calculated one, made by putting other elements into a structure from the Materials Project or the Crystallography Open Database and relaxing it with the learned potential PET-OMat"}, "values": {"magnetic_order": "ferromagnetic", "kind_of_order_is_decided_in_this_method": false, "net_moment_μB_per_formula_unit": 4.0, "magnetisation_T": 0.26, "site_moments_μB": {"Ce": 0.83, "U": 1.32, "N": -0.07}, "spin_polarisation_at_fermi_level_percent": 100, "whole_band_gap_of_the_insulating_spin_eV": 2.27, "with_spin_orbit": {"sizes_of_spin_moments_μB": {"Ce": 0.83, "U": 1.18}, "net_spin_moment_μB_per_formula_unit": 3.74}, "without_it_on_the_same_k_points": {"sizes_of_spin_moments_μB": {"Ce": 0.83, "U": 1.32}, "net_spin_moment_μB_per_formula_unit": 4.0}, "list_of_orders": [{"order": "parallel spins", "energy_meV_per_magnetic_atom": 0}, {"order": "spins opposed in none of the U–U pairs at 3.58 Å, all at 5.43 Å and none of the Ce–U pairs at 3.58 Å", "energy_meV_per_magnetic_atom": 2.1}, {"order": "Ce opposed to U (spins opposed in none of the U–U pairs at 3.58 Å, none at 5.43 Å and all of the Ce–U pairs at 3.58 Å)", "energy_meV_per_magnetic_atom": 9.9}, {"order": "spins opposed in all of the U–U pairs at 3.58 Å, all at 5.43 Å and half of the Ce–U pairs at 3.58 Å (0.6 to 1.4 μB on U)", "energy_meV_per_magnetic_atom": 59}]}, "ground_state": {"method": "r²SCAN", "program": "dft", "energy_above_hull_meV_per_atom": 2}, "notes_on_the_results": {"notes": ["By their coarse meshes of k-points, the list's energies can be several meV off.", "The magnetic order is undecided, since the lowest states are too close to rank with confidence. One of them has opposed spins and no net moment, and the values are for another.", "This is the lowest state found from 13 collinear starts. The list's distances and energies, per Ce or U atom, are from rougher runs with fewer k-points, on the structure relaxed from parallel spins. With the full k-points, and relaxed only where that promised a gain, the best other state lies 2.4 meV per Ce or U atom higher. The list leaves out further states, from +10.1 up.", "It is a half-metal, with its gap in the minority spin. DFT can miss strong correlation in the 5f bands of uranium, so the real states at the Fermi level may be quite different."]}}